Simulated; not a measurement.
{"series": "The ions of ScMe₃₋ₙClₙ, in the gas", "what_changes": "the number of Me ligands that Cl replaces, n", "about": "These values are gathered from the members' own records, and the series may have further members that aren't given here. A pair of members is compared in the methods that have both. The methods disagree on it if two put it in opposite orders, each by more than any stated margin, and it's otherwise too close to tell if one is within that margin. Signs are counted likewise. A percentage is null where the mean size is within the margin. Agreement between methods doesn't show that they're right.", "quantities": [{"quantity": "the vertical ionisation energy, in eV", "methods_and_checks": ["Single points in PySCF, in a triple-zeta basis with diffuse functions (quadruple zeta for CCSD(T)), on ωB97X-D3(BJ) structures, with a shared spin–orbit shift and, unless the value is vertical, zero-point energy. A member may never have been made. The check that follows covers only the members that are marked as within it. On 24 measured vertical ionisation energies of transition metals' compounds (d⁰ and d¹⁰ halides and oxides, metallocenes and two carbonyls), ωB97M-V is off by a mean of 0.22 eV (2.3%), which passes the limit of 5% that was set beforehand, as do its trends."], "members": [{"member": "ScMe3", "ωB97M-V": 8.94, "PBE0-D3(BJ)": 8.58, "r²SCAN-D4": 8.32, "B2GP-PLYP-D3(BJ)": 8.8, "CCSD(T)": 8.99}, {"member": "ScCl3", "ωB97M-V": 11.67, "PBE0-D3(BJ)": 11.17, "r²SCAN-D4": 10.9, "B2GP-PLYP-D3(BJ)": 11.5, "CCSD(T)": 11.76}], "agreement": {"margin": 0.05, "all methods": {"on_each_member's_sign": {"agree": 2, "disagree": 0}, "on_each_pair's_order": {"agree": 1, "disagree": 0}}, "PBE0-D3(BJ) against ωB97M-V": {"on_each_member's_sign": {"agree": 2, "disagree": 0}, "on_each_pair's_order": {"agree": 1, "disagree": 0}, "mean_difference": -0.43, "mean_absolute_difference_as_percent_of_the_mean_size": 4.2, "mean_absolute_difference_in_changes_between_members_as_percent_of_their_mean_size": 5.1}, "r²SCAN-D4 against ωB97M-V": {"on_each_member's_sign": {"agree": 2, "disagree": 0}, "on_each_pair's_order": {"agree": 1, "disagree": 0}, "mean_difference": -0.695, "mean_absolute_difference_as_percent_of_the_mean_size": 6.7, "mean_absolute_difference_in_changes_between_members_as_percent_of_their_mean_size": 5.5}, "B2GP-PLYP-D3(BJ) against ωB97M-V": {"on_each_member's_sign": {"agree": 2, "disagree": 0}, "on_each_pair's_order": {"agree": 1, "disagree": 0}, "mean_difference": -0.155, "mean_absolute_difference_as_percent_of_the_mean_size": 1.5, "mean_absolute_difference_in_changes_between_members_as_percent_of_their_mean_size": 1.1}, "CCSD(T) against ωB97M-V": {"on_each_member's_sign": {"agree": 2, "disagree": 0}, "on_each_pair's_order": {"agree": 1, "disagree": 0}, "mean_difference": 0.07, "mean_absolute_difference_as_percent_of_the_mean_size": 0.7, "mean_absolute_difference_in_changes_between_members_as_percent_of_their_mean_size": 1.5}}}, {"quantity": "the adiabatic ionisation energy, in eV", "methods_and_checks": ["Single points in PySCF, in a triple-zeta basis with diffuse functions (quadruple zeta for CCSD(T)), on ωB97X-D3(BJ) structures, with a shared spin–orbit shift and, unless the value is vertical, zero-point energy. A member may never have been made. Each ion has the lowest form that any start reached. Other isomers weren't searched for, and may lie lower. The check that follows covers only the members that are marked as within it. On 23 measured adiabatic ionisation energies of transition metals' compounds (small oxides, carbonyls, Cp compounds and three monofluorides), ωB97M-V is off by a mean of 0.22 eV (2.9%), which passes the limit of 5% that was set beforehand, as do its trends."], "members": [{"member": "ScMe3", "ωB97M-V": 8.17, "PBE0-D3(BJ)": 7.99, "r²SCAN-D4": 7.83, "B2GP-PLYP-D3(BJ)": 8.09, "CCSD(T)": 8.23}, {"member": "ScCl3", "ωB97M-V": 10.93, "PBE0-D3(BJ)": 10.73, "r²SCAN-D4": 10.65, "B2GP-PLYP-D3(BJ)": 10.95, "CCSD(T)": 11.06}], "agreement": {"margin": 0.05, "all methods": {"on_each_member's_sign": {"agree": 2, "disagree": 0}, "on_each_pair's_order": {"agree": 1, "disagree": 0}}, "PBE0-D3(BJ) against ωB97M-V": {"on_each_member's_sign": {"agree": 2, "disagree": 0}, "on_each_pair's_order": {"agree": 1, "disagree": 0}, "mean_difference": -0.19, "mean_absolute_difference_as_percent_of_the_mean_size": 2.0, "mean_absolute_difference_in_changes_between_members_as_percent_of_their_mean_size": 0.7}, "r²SCAN-D4 against ωB97M-V": {"on_each_member's_sign": {"agree": 2, "disagree": 0}, "on_each_pair's_order": {"agree": 1, "disagree": 0}, "mean_difference": -0.31, "mean_absolute_difference_as_percent_of_the_mean_size": 3.2, "mean_absolute_difference_in_changes_between_members_as_percent_of_their_mean_size": 2.2}, "B2GP-PLYP-D3(BJ) against ωB97M-V": {"on_each_member's_sign": {"agree": 2, "disagree": 0}, "on_each_pair's_order": {"agree": 1, "disagree": 0}, "mean_difference": -0.03, "mean_absolute_difference_as_percent_of_the_mean_size": 0.5, "mean_absolute_difference_in_changes_between_members_as_percent_of_their_mean_size": 3.6}, "CCSD(T) against ωB97M-V": {"on_each_member's_sign": {"agree": 2, "disagree": 0}, "on_each_pair's_order": {"agree": 1, "disagree": 0}, "mean_difference": 0.095, "mean_absolute_difference_as_percent_of_the_mean_size": 1.0, "mean_absolute_difference_in_changes_between_members_as_percent_of_their_mean_size": 2.5}}}, {"quantity": "the adiabatic electron affinity, in eV", "methods_and_checks": ["Single points in PySCF, in a triple-zeta basis with diffuse functions (quadruple zeta for CCSD(T)), on ωB97X-D3(BJ) structures, with a shared spin–orbit shift and, unless the value is vertical, zero-point energy. A member may never have been made. Each ion has the lowest form that any start reached. Other isomers weren't searched for, and may lie lower. The check that follows covers only the members that are marked as within it. On 36 measured adiabatic electron affinities of transition metals' compounds (mostly oxides and carbonyls, with only two halides), ωB97M-V is off by a mean of 0.20 eV (9.8%), which passes the limit of 12% that was set beforehand, as do its trends."], "members": [{"member": "ScMe3", "ωB97M-V": 0.53, "PBE0-D3(BJ)": 0.68, "r²SCAN-D4": 0.75, "B2GP-PLYP-D3(BJ)": 0.65, "CCSD(T)": 0.71}, {"member": "ScCl3", "ωB97M-V": 1.92, "PBE0-D3(BJ)": 1.86, "r²SCAN-D4": 1.83, "B2GP-PLYP-D3(BJ)": 1.79, "CCSD(T)": 1.75}], "agreement": {"margin": 0.05, "all methods": {"on_each_member's_sign": {"agree": 2, "disagree": 0}, "on_each_pair's_order": {"agree": 1, "disagree": 0}}, "PBE0-D3(BJ) against ωB97M-V": {"on_each_member's_sign": {"agree": 2, "disagree": 0}, "on_each_pair's_order": {"agree": 1, "disagree": 0}, "mean_difference": 0.045, "mean_absolute_difference_as_percent_of_the_mean_size": 8.6, "mean_absolute_difference_in_changes_between_members_as_percent_of_their_mean_size": 15.1}, "r²SCAN-D4 against ωB97M-V": {"on_each_member's_sign": {"agree": 2, "disagree": 0}, "on_each_pair's_order": {"agree": 1, "disagree": 0}, "mean_difference": 0.065, "mean_absolute_difference_as_percent_of_the_mean_size": 12.7, "mean_absolute_difference_in_changes_between_members_as_percent_of_their_mean_size": 22.3}, "B2GP-PLYP-D3(BJ) against ωB97M-V": {"on_each_member's_sign": {"agree": 2, "disagree": 0}, "on_each_pair's_order": {"agree": 1, "disagree": 0}, "mean_difference": -0.005, "mean_absolute_difference_as_percent_of_the_mean_size": 10.2, "mean_absolute_difference_in_changes_between_members_as_percent_of_their_mean_size": 18.0}, "CCSD(T) against ωB97M-V": {"on_each_member's_sign": {"agree": 2, "disagree": 0}, "on_each_pair's_order": {"agree": 1, "disagree": 0}, "mean_difference": 0.005, "mean_absolute_difference_as_percent_of_the_mean_size": 14.3, "mean_absolute_difference_in_changes_between_members_as_percent_of_their_mean_size": 25.2}}}, {"quantity": "the peak of the total cross section for ionisation by electrons, in Å²", "methods_and_checks": ["The binary-encounter-Bethe (BEB) model, on PySCF's Hartree–Fock orbitals with its threshold moved to DFT's ionisation energy, or on G₀W₀'s levels from ωB97X-D3(BJ). Both have core potentials beyond Ne. On 1 measured peak cross section of a transition metal's compound, BEB on Hartree–Fock's levels is off by 0.30 Å² (2.0%), but that is too few to judge."], "members": [{"member": "ScMe3", "BEB on Hartree–Fock's levels": 13.9, "BEB on G₀W₀'s levels": 14.9}, {"member": "ScCl3", "BEB on Hartree–Fock's levels": 12.2, "BEB on G₀W₀'s levels": 13.6}], "agreement": {"BEB on G₀W₀'s levels against BEB on Hartree–Fock's levels": {"on_each_member's_sign": {"agree": 2, "disagree": 0}, "on_each_pair's_order": {"agree": 1, "disagree": 0}, "mean_difference": 1.2, "mean_absolute_difference_as_percent_of_the_mean_size": 9.2, "mean_absolute_difference_in_changes_between_members_as_percent_of_their_mean_size": 23.5}}}, {"quantity": "the mean static electronic polarisability, in Å³", "methods_and_checks": ["ωB97M-V without its VV10 term, in PySCF, with all electrons in x2c-TZVPPall and diffuse functions. The polarisability is the electronic part alone, from the dipole in small static fields. The check that follows covers only the members that are marked as within it. On 16 measured polarisabilities (of hydrides, halides, three metallocenes and OsO4), ωB97M-V is off by a mean of 0.31 Å³ (3.6%), which passes the limit of 6% that was set beforehand, as do its trends."], "members": [{"member": "ScMe3", "ωB97M-V": 11.9}, {"member": "ScCl3", "ωB97M-V": 11.2}]}]}